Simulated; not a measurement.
{"formula": "CaPd(CO3)2", "space_group": "R-3", "property": "Bader charges", "method": {"name": "r²SCAN, with Bader's analysis of the density", "program": "our DFT code", "known_error": "In our tests on over 100 crystals, our DFT code's and VASP's mean charges of an element differed by 0.01 e in the median, and by about 0.3 e at most, in perchlorates, where our DFT code's match a calculation with all the electrons."}, "notes": ["A Bader charge is not an oxidation state: in a salt it's usually smaller, and in an alloy it also counts how the atoms share the space.", "Our own script averages the atoms' charges, and gives any maximum of the density on a bond between two like atoms of a non-metal or metalloid to those atoms.", "The remaining notes are on the crystal's structure and ground state.", "r²SCAN can choose the wrong magnetic order, or give one to a crystal that really has none."], "caution": "The crystal's structure or ground state is in some doubt; see the notes after the results.", "values": {"mean_charges_e": {"Ca": 1.67, "Pd": 1.19, "C": 2.37, "O": -1.27}, "mean_basin_volumes_Å3": {"Ca": 11.9, "Pd": 14.7, "C": 3.1, "O": 13.6}}, "structure": {"cell": {"a": 4.931, "c": 16.272}, "sites": [["Ca", "3a", 0, 0, 0], ["Pd", "3b", 0, 0, 0.5], ["C", "6c", 0, 0, 0.245], ["O", "18f", 0.0064, 0.2638, 0.2461]], "relaxed_in": "r²SCAN", "starting_structure": "a calculated one from the Alexandria database"}, "ground_state": {"method": "r²SCAN", "program": "our DFT code", "energy_above_hull_meV_per_atom": 45, "magnetic_order": "antiferromagnetic", "kind_of_order_is_decided_in_this_method": false}, "notes_on_the_results": {"notes": ["The remaining notes are on the crystal's structure and ground state.", "The magnetic order is undecided, since the lowest states are too close to rank with confidence.", "The gap depends on the order: in r²SCAN and on the same k-points, another state, with a net moment of 2.0 μB per formula unit, has a gap that is 0.11 eV narrower.", "Without a U, the gap in r²SCAN of a compound with moments on an open d shell can be several times too narrow."]}, "run_times": {"this_property": ["Our DFT code, r²SCAN single point with Bader charges (20 atoms, 256 k-points, spin-polarised): 19 s on 16 vCPUs (AMD EPYC)."]}}